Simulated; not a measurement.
{"title": "On LaF₃(0001), SiCl₄ hands one Cl to one La atom that has 1 already, and leaves with one of the surface's halogen atoms", "sort": "barrier of a ligand exchange", "process": "A model of a step in thermal atomic layer etching. Materials and reagents are varied systematically, so this pair needn't be a known or workable etch.", "equation": "F* + SiCl₄ → Cl* + SiFCl₃", "notation": "A star marks what is bound to the surface. Each gas is the one written molecule, though some would condense or form dimers, as those of Al and Ga do strongly.", "surface": "LaF₃(0001). The reacting atom is one of the top La atoms, chosen for its low coordination. Before any exchange it has 9 F as neighbours, of which no F is terminal. Only paths that hand the ligand to that atom were searched. It already carries 1 Cl in place of as many of the surface's F, in the lowest form that a search with the potential and DFT's relaxations found.", "series": [{"series": "On fluorides and fluorinated surfaces, SiCl₄ hands one Cl to a metal atom that has 1 already, and leaves with one of the surface's halogen atoms", "what_changes": "the surface", "here": "LaF₃(0001)"}, {"series": "On LaF₃(0001), a reagent hands one Cl to one La atom that has 1 already, and leaves with one of the surface's halogen atoms", "what_changes": "the reagent", "here": "SiCl₄"}, {"series": "On LaF₃(0001), SiCl₄ hands one Cl after another to one La atom", "what_changes": "the number that the atom has already", "here": 1}], "method": {"slab": "The slab was cut from the crystal, at r²SCAN+rVV10's lattice, as a stoichiometric and nonpolar one whose ending the learned potential PET-MAD chose. Both its sides were relaxed in r²SCAN+rVV10 before its lowest atoms were held. For this record DFT relaxed all but the 24 held atoms of the slab's 108 (La₂₇ClF₈₀), in a periodic cell of 12.39 by 12.39 Å at 60° (1.33 nm²) that is 27.5 Å high.", "dft": "Plane-wave PAW DFT, with a cutoff of 570 eV (around which the plane waves fade out), the Γ point alone, Gaussian smearing of 0.02 eV and a dipole correction. Each gas is one molecule in a box, at the same cutoff. Structures were converged on r²SCAN+rVV10's own forces, to 0.03 eV/Å unless a doubt says otherwise, by our optimiser, in which a learned potential only chooses the next point. Each energy is then a single point with a search for lower electronic states, magnetic ones included. The values in HSE06-D3(BJ), rev-vdW-DF2, RPBE and ωB97M-V are such single points on r²SCAN+rVV10's structures, and not those methods' own minima or saddles. RPBE has no dispersion term, so can put a state that dispersion binds, as it does a large adsorbed molecule, far too high.", "search": "Paths were searched with the potential PET-MAD (PET-MAD-S 1.6, learned from r²SCAN without spin), with D3(BJ) added. From 64 choices of reacting atoms it relaxed 198 poses with the bonds half made, tried to climb from 31 of them to saddles, and drove the bonds from 20 other starts, and found 36 paths, repeats included. The choices were of these sorts: Si goes to a bridging F of the same La atom; Si goes to a bridging F that isn't bonded to that La atom. 3 of the lowest paths were then tried in DFT. The record gives one that runs downhill from the gas if there is one, and otherwise the lowest, preferring those without side reactions. Each saddle has a negative curvature in DFT, and was followed down on both sides. A lower path, or another reaction altogether, may exist. Any barrier between the gas and the path's start wasn't searched for in DFT. Where a path's products lie above its saddle, it was ranked mostly by their energy in the potential. The chosen path began with the reagent's centre already on the anion, so DFT also sought the way there, by drawing that bond apart. The given path starts with the steps that it found. The potential also searched for deeper bound states, from about 30 starts in which the ligand had already passed. In r²SCAN+rVV10, none had a rise to the products over 0.1 eV above the path's largest.", "zero_point_terms": "They are harmonic, from the vibrations of 8 atoms at and around the reacting bonds, with all the others held.", "warnings": "The optimiser's points go through the program's interface for dynamics, which can warn of a trajectory's energy whenever the search jumps to an unrelated structure. A real change of electronic state at a given structure shows against its single point, and is then listed as a doubt."}, "known_errors": ["This sort missed our check against the temperatures at which chlorosilanes begin to exchange Cl for F on fluoride powders, which tests only an order. Over 14 cases, the path's highest point over the free reagent in r²SCAN+rVV10 put 16 of 22 like pairs (73%) in the measured order, where the mark was 75% and chance gives 50%. No other reagent or sort of surface was tested. Si(CH₃)₄, which doesn't react, lay above SiCl₄ on 5 of the 5 fluorides that have both values, where the mark was 5 of 6. No single step's measured barrier was found.", "A search with twice the effort and another seed led DFT to a highest saddle or a product over 0.1 eV lower in 8 of 28 repeated cases (by up to 1.19 eV), and to another sort of outcome in 3. On bare oxides alone, it found a lower one in 4 of 7. A finer k-mesh changed 14 cases' energies by 0.003 eV on average (0.4% of their mean size), and by at most 0.01.", "Molecules and crystals passed our check of the changes between like cases, against measured or tabulated enthalpies, which include the vibrations that these energies lack. r²SCAN+rVV10's mean errors, with their shares of the enthalpies' mean size, were 0.17 eV (5%) for 19 sublimations of halides, 0.10 eV (9%) for 13 gaseous dimers and adducts, 0.31 eV (33%) for 9 gas reactions that each exchange two to four F for Cl (half of it from InF₃ alone) and 0.33 eV (35%) for 4 reactions that form gaseous acetylacetonates. In the first two groups its values mostly lie above the enthalpies. On r²SCAN+rVV10's structures the four shares were 4, 8, 50 and 52% in HSE06-D3(BJ); 11, 10, 39 and 46% in rev-vdW-DF2; 43, 42, 41 and 53% in RPBE; 4, 5, 35 and 24% in ωB97M-V.", "Energies are electronic ones, extrapolated to no smearing, with no zero-point, thermal or entropy terms and no spin–orbit coupling. They hold for this slab and coverage, and the slab's size wasn't varied for this case."], "doubts": ["Some of these results are doubtful; see the notes after them."], "reacting_bonds": {"site_and_mechanism": "Si goes to a bridging F of the same La atom", "bonds_to_form": ["Cl111–La27", "Si109–F98"], "bonds_to_break": ["Si109–Cl111"], "bonds_free_to_break_or_stay": ["F98–La27"]}, "outcome": "Two saddles were found on the path. The step's largest rise is from the path's end to the products apart.", "values": [{"quantity": "barrier", "definition": "The energy of saddle 2 less that of the adsorbed complex. It's the path's largest rise from a minimum to a later saddle. The path itself starts 0.11 eV above the latter, and no barrier between those two was calculated.", "eV": {"r²SCAN+rVV10": 0.41, "HSE06-D3(BJ)": 0.41, "rev-vdW-DF2": 0.51, "RPBE": 0.84, "ωB97M-V": 0.39}, "agreement": "The slab's 4 methods with dispersion span 0.12 eV, or 29% of r²SCAN+rVV10's value.", "zero_point_term_to_add_eV": {"r²SCAN+rVV10": 0.01}}, {"quantity": "saddle's energy from the gas", "definition": "The energy of saddle 2 less that of the reactants apart. It's negative where the saddle lies below the gas's level.", "eV": {"r²SCAN+rVV10": -0.24, "HSE06-D3(BJ)": -0.35, "rev-vdW-DF2": 0.0, "RPBE": 1.21, "ωB97M-V": -0.29}, "agreement": "The slab's 4 methods with dispersion span 0.35 eV, or 146% of r²SCAN+rVV10's value. RPBE, without dispersion, has the opposite sign to r²SCAN+rVV10.", "zero_point_term_to_add_eV": {"r²SCAN+rVV10": 0.03}}, {"quantity": "reverse barrier", "definition": "The energy of saddle 2 less that of the path's end. It's the largest such rise on the way back from the path's end.", "eV": {"r²SCAN+rVV10": 1.02, "HSE06-D3(BJ)": 1.03, "rev-vdW-DF2": 1.0, "RPBE": 1.28, "ωB97M-V": 1.03}, "agreement": "The slab's 4 methods with dispersion span 0.03 eV, or 3% of r²SCAN+rVV10's value.", "zero_point_term_to_add_eV": {"r²SCAN+rVV10": -0.01}}, {"quantity": "largest rise", "definition": "Each method's own largest rise from one state to a later one, between the reactants and the products, among the states that it calculated. In r²SCAN+rVV10 it's from the path's end to the products apart.", "eV": {"r²SCAN+rVV10": 0.65, "HSE06-D3(BJ)": 0.73, "rev-vdW-DF2": 0.51, "RPBE": 1.21, "ωB97M-V": 0.68}, "agreement": "The slab's 4 methods with dispersion span 0.22 eV, or 34% of r²SCAN+rVV10's value.", "zero_point_term_to_add_eV": {"r²SCAN+rVV10": -0.02}}, {"quantity": "adsorption energy", "definition": "The energy of the adsorbed complex less that of the reactants apart. It's negative where the gas binds, before it reacts. Only places near the reacting sites were searched.", "eV": {"r²SCAN+rVV10": -0.65, "HSE06-D3(BJ)": -0.76, "rev-vdW-DF2": -0.51, "RPBE": 0.37, "ωB97M-V": -0.68}, "agreement": "The slab's 4 methods with dispersion agree on the sign, and span 0.25 eV, or 38% of r²SCAN+rVV10's value. RPBE, without dispersion, has the opposite sign to r²SCAN+rVV10.", "zero_point_term_to_add_eV": {"r²SCAN+rVV10": 0.02}}, {"quantity": "reaction energy", "definition": "The energy of the products apart less that of the reactants apart. It's negative where the step releases energy. The surface after was relaxed from this path's end, and may not be in its lowest form.", "eV": {"r²SCAN+rVV10": -0.6, "HSE06-D3(BJ)": -0.65, "rev-vdW-DF2": -0.5, "RPBE": -0.32, "ωB97M-V": -0.64}, "agreement": "The slab's 4 methods with dispersion agree on the sign, and span 0.15 eV, or 25% of r²SCAN+rVV10's value. RPBE, without dispersion, has the same sign as r²SCAN+rVV10.", "zero_point_term_to_add_eV": {"r²SCAN+rVV10": 0.02}}, {"quantity": "reaction energy before anything leaves", "definition": "The energy of the path's end less that of the reactants apart.", "eV": {"r²SCAN+rVV10": -1.26, "HSE06-D3(BJ)": -1.38, "rev-vdW-DF2": -1.0, "RPBE": -0.07, "ωB97M-V": -1.32}, "agreement": "The slab's 4 methods with dispersion agree on the sign, and span 0.38 eV, or 30% of r²SCAN+rVV10's value. RPBE, without dispersion, has the same sign as r²SCAN+rVV10.", "zero_point_term_to_add_eV": {"r²SCAN+rVV10": 0.03}}, {"quantity": "desorption energy of what leaves", "definition": "The energy of the products apart less that of the path's end. It includes the surface's relaxation afterwards, and no barrier to it was searched for.", "eV": {"r²SCAN+rVV10": 0.65, "HSE06-D3(BJ)": 0.73, "rev-vdW-DF2": 0.5, "RPBE": -0.25, "ωB97M-V": 0.68}, "agreement": "The slab's 4 methods with dispersion agree on the sign, and span 0.23 eV, or 35% of r²SCAN+rVV10's value. RPBE, without dispersion, has the opposite sign to r²SCAN+rVV10.", "zero_point_term_to_add_eV": {"r²SCAN+rVV10": -0.02}}, {"quantity": "reaction energy once the surface has settled", "definition": "The same equation's energy, with the surface after in the lowest form that a separate search found for the ligand on that atom. It was relaxed by DFT, at a cutoff of 570 eV throughout, and no path to it was calculated. This record's doubts don't cover that form.", "eV": {"r²SCAN+rVV10": -0.68, "rev-vdW-DF2": -0.56, "RPBE": -0.35, "HSE06-D3(BJ)": -0.72, "ωB97M-V": -0.69}, "agreement": "The slab's 4 methods with dispersion agree on the sign, and span 0.16 eV, or 24% of r²SCAN+rVV10's value. RPBE, without dispersion, has the same sign as r²SCAN+rVV10."}], "rate_constants": {"about": "log₁₀ of rates in s⁻¹ over one saddle at one site, by harmonic transition-state theory. Each takes its method's energies, and r²SCAN+rVV10's quantum vibrations of the atoms that the zero-point terms cover, with those under 50 cm⁻¹ raised to that. The spread is that of the methods with dispersion. It isn't the whole error, since tunnelling, other paths, anharmonic motion and the other atoms' entropy are left out. None is given where a barrier is too low for the theory, or from a molecule that the method binds by under 3kT. They haven't been checked against measurements, and aren't rates of growth or etching.", "tables": [{"of": "From the gas over saddle 2. It's for a free site and an ideal gas at 1 Torr, and holds while adsorbed molecules mostly desorb again. None is given where they would mostly fill the site.", "rates": [{"celsius": 150, "log10_per_second": {"r²SCAN+rVV10": 2.9, "HSE06-D3(BJ)": 4.3, "rev-vdW-DF2": 0.1, "RPBE": -14.3, "ωB97M-V": 3.6}, "spread_in_decades": 4.2}, {"celsius": 250, "log10_per_second": {"r²SCAN+rVV10": 2.6, "HSE06-D3(BJ)": 3.7, "rev-vdW-DF2": 0.3, "RPBE": -11.3, "ωB97M-V": 3.1}, "spread_in_decades": 3.4}, {"celsius": 350, "log10_per_second": {"r²SCAN+rVV10": 2.4, "HSE06-D3(BJ)": 3.3, "rev-vdW-DF2": 0.5, "RPBE": -9.3, "ωB97M-V": 2.8}, "spread_in_decades": 2.8}]}, {"of": "From the adsorbed complex over saddle 2. The molecule can desorb instead, so this doesn't rank gases by how readily they react. Another stretch of the step rises by more than this barrier, so the whole step can be slower.", "rates": [{"celsius": 150, "log10_per_second": {"r²SCAN+rVV10": 7.1, "HSE06-D3(BJ)": 7.2, "rev-vdW-DF2": 6.0, "RPBE": null, "ωB97M-V": 7.4}, "spread_in_decades": 1.4}, {"celsius": 250, "log10_per_second": {"r²SCAN+rVV10": 8.1, "HSE06-D3(BJ)": 8.2, "rev-vdW-DF2": 7.1, "RPBE": null, "ωB97M-V": 8.3}, "spread_in_decades": 1.2}, {"celsius": 350, "log10_per_second": {"r²SCAN+rVV10": 8.7, "HSE06-D3(BJ)": 8.8, "rev-vdW-DF2": 7.9, "RPBE": null, "ωB97M-V": 8.9}, "spread_in_decades": 1.0}]}, {"of": "Backwards from the path's end over saddle 2. The molecule can desorb instead, so this doesn't rank gases by how readily they react.", "rates": [{"celsius": 150, "log10_per_second": {"r²SCAN+rVV10": 0.1, "HSE06-D3(BJ)": 0.0, "rev-vdW-DF2": 0.4, "RPBE": null, "ωB97M-V": 0.0}, "spread_in_decades": 0.4}, {"celsius": 250, "log10_per_second": {"r²SCAN+rVV10": 2.4, "HSE06-D3(BJ)": 2.3, "rev-vdW-DF2": 2.6, "RPBE": null, "ωB97M-V": 2.3}, "spread_in_decades": 0.3}, {"celsius": 350, "log10_per_second": {"r²SCAN+rVV10": 4.0, "HSE06-D3(BJ)": 3.9, "rev-vdW-DF2": 4.2, "RPBE": null, "ωB97M-V": 3.9}, "spread_in_decades": 0.3}]}]}, "states": {"about": "All of these are r²SCAN+rVV10's, unless a key names another method. An atom's number is its place in the cell, and a bonded neighbour is any atom within about 1.3 times the sum of the covalent radii, which at a saddle can be a mere contact. Energies count from the surface before the step, with any arriving gas far away. An imaginary wavenumber is from DFT's curvature along a direction that the optimiser's model gave, so its size is a lower limit. A slab's gap and edges are those of the whole thin slab at its k-points, surface states and underside included, so they aren't the material's own. Where a molecule has no bound empty level, its LUMO is a state of its box. The dipole is the whole cell's, and is positive where its positive end is on top.", "in_order": [{"state": "the surface before the step", "is": "a minimum", "lengths_Å": {"F98–La27": 2.43}, "bonded_neighbours_Å": {"La27": "8 F at 2.42 to 2.81, Cl108 2.92", "F98": "La14 2.37, La27 2.43"}, "bader_charges_e": {"La27": 2.37, "F98": -0.79}, "gap_eV": {"r²SCAN+rVV10": 5.93, "HSE06-D3(BJ)": 7.71}, "band_edges_from_the_vacuum_eV": {"r²SCAN+rVV10": {"highest_filled": -8.21, "lowest_empty": -2.27}, "HSE06-D3(BJ)": {"highest_filled": -8.86, "lowest_empty": -1.15}}, "dipole_e_Å": -0.12}, {"state": "the arriving gas", "is": "a molecule of SiCl₄", "lengths_Å": {"Si109–Cl111": 2.02}, "bonded_neighbours_Å": {"Si109": "Cl113 2.02, Cl110 2.02, Cl111 2.02, Cl112 2.02", "Cl111": "Si109 2.02"}, "bader_charges_e": {"Si109": 3.03, "Cl111": -0.76}, "homo_lumo_gap_eV": {"r²SCAN+rVV10": 7.08, "HSE06-D3(BJ)": 7.89}}, {"state": "the adsorbed complex", "is": "a minimum off the path, the lowest that was found with the gas whole, which may lie at another site", "energy_eV": -0.65, "lengths_Å": {"Si109–Cl111": 2.02, "Cl112–La14": 3.37, "Cl110–La16": 3.37}, "bonded_neighbours_Å": {"La14": "9 F at 2.37 to 2.93, Cl112 3.37", "La16": "9 F at 2.35 to 2.90, Cl110 3.37", "Si109": "Cl111 2.02, Cl113 2.03, Cl112 2.03, Cl110 2.03", "Cl110": "Si109 2.03, La16 3.37", "Cl111": "Si109 2.02", "Cl112": "Si109 2.03, La14 3.37"}, "bader_charges_e": {"La14": 2.38, "La16": 2.38, "Si109": 3.03, "Cl110": -0.74, "Cl111": -0.75, "Cl112": -0.74, "sum over the atoms from the gas": 0.05}, "gap_eV": {"r²SCAN+rVV10": 5.92, "HSE06-D3(BJ)": 6.92}, "dipole_e_Å": 0.08, "other_bonds_since_the_reactants": "La14–Cl112, La16–Cl110 and La22–Cl113 formed"}, {"state": "the path's start", "is": "a minimum", "energy_eV": -0.54, "lengths_Å": {"Cl111–La27": 3.43, "Si109–F98": 3.06, "Si109–Cl111": 2.04, "F98–La27": 2.39}, "other_bonds_since_the_reactants": "La15–Cl112, La19–F56, La22–F82 and La27–F97 formed, and La3–F33, La7–F97, La19–F63 and La22–F94 parted"}, {"state": "saddle 1", "is": "a saddle", "energy_eV": -0.37, "lengths_Å": {"Cl111–La27": 3.2, "Si109–F98": 2.27, "Si109–Cl111": 2.06, "F98–La27": 2.51}, "angles_deg": {"Si109–Cl111–La27": 103, "F98–La27–Cl111": 56, "Cl111–Si109–F98": 79, "La27–F98–Si109": 122}, "imaginary_wavenumber_per_cm": 126, "bonded_neighbours_Å": {"La27": "8 F at 2.38 to 2.87, Cl108 3.13, Cl111 3.20", "F98": "Si109 2.27, La27 2.51, La14 2.60", "Si109": "Cl110 2.05, Cl112 2.05, Cl113 2.06, Cl111 2.06, F98 2.27", "Cl111": "Si109 2.06, La27 3.20"}, "bader_charges_e": {"La27": 2.37, "F98": -0.82, "Si109": 3.02, "Cl111": -0.74}, "gap_eV": {"r²SCAN+rVV10": 5.6, "HSE06-D3(BJ)": 6.77}, "dipole_e_Å": -0.31, "other_bonds_since_the_reactants": "La3–F93, La7–F90, La14–Cl110, La15–Cl112, La19–F56, La22–F82 and La27–F97 formed, and La3–F33, La7–F97, La19–F63 and La22–F94 parted"}, {"state": "intermediate 1", "is": "a minimum", "energy_eV": -0.52, "lengths_Å": {"Cl111–La27": 3.13, "Si109–F98": 1.79, "Si109–Cl111": 2.12, "F98–La27": 2.67}, "other_bonds_since_the_reactants": "La3–F93, La7–F90, La14–Cl110, La15–Cl112, La19–F56, La22–F82 and La27–F97 formed, and La3–F33, La7–F97, La19–F63 and La22–F94 parted"}, {"state": "saddle 2", "is": "a saddle", "energy_eV": -0.24, "lengths_Å": {"Cl111–La27": 3.0, "Si109–F98": 1.64, "Si109–Cl111": 2.53, "F98–La27": 3.2}, "angles_deg": {"Si109–Cl111–La27": 105, "F98–La27–Cl111": 50, "Cl111–Si109–F98": 75, "La27–F98–Si109": 129}, "imaginary_wavenumber_per_cm": 66, "bonded_neighbours_Å": {"La27": "8 F at 2.38 to 2.88, Cl111 3.00, Cl108 3.14", "F98": "Si109 1.64, La14 2.54", "Si109": "F98 1.64, Cl113 2.01, Cl112 2.05, Cl110 2.10, Cl111 2.53", "Cl111": "Si109 2.53, La27 3.00, La15 3.36"}, "bader_charges_e": {"La27": 2.36, "F98": -0.89, "Si109": 3.07, "Cl111": -0.72}, "gap_eV": {"r²SCAN+rVV10": 5.29, "HSE06-D3(BJ)": 6.82}, "dipole_e_Å": -0.38, "other_bonds_since_the_reactants": "La3–F93, La7–F90, La15–Cl111, La19–F56, La22–F82 and La27–F97 formed, and La3–F33, La5–F82, La7–F97, La15–F36, La19–F63 and La22–F94 parted"}, {"state": "the path's end", "is": "a minimum", "energy_eV": -1.26, "lengths_Å": {"Cl111–La27": 2.91, "Si109–F98": 1.59, "Si109–Cl111": 4.19, "F98–La27": 5.68}, "bonded_neighbours_Å": {"La27": "8 F at 2.39 to 3.07, Cl111 2.91, Cl108 3.10", "F98": "Si109 1.59, La14 2.71", "Si109": "F98 1.59, Cl113 2.01, Cl110 2.01, Cl112 2.02", "Cl111": "La27 2.91, La14 3.12, La15 3.13"}, "bader_charges_e": {"La27": 2.35, "F98": -0.87, "Si109": 3.14, "Cl111": -0.75}, "gap_eV": {"r²SCAN+rVV10": 5.68, "HSE06-D3(BJ)": 7.18}, "dipole_e_Å": -0.09, "other_bonds_since_the_reactants": "La14–Cl111, La15–Cl111, La19–F56, La22–F82 and La27–F97 formed, and La3–F33, La5–F82, La7–F97, La15–F36 and La22–F94 parted"}, {"state": "the surface after the step", "is": "a minimum", "lengths_Å": {"Cl111–La27": 2.91}, "bonded_neighbours_Å": {"La27": "F82 2.39, F84 2.41, F74 2.43, F86 2.44, F85 2.45, F97 2.53, F96 2.85, Cl111 2.91, Cl108 3.09", "Cl111": "La27 2.91, La14 3.08, La15 3.14"}, "bader_charges_e": {"La27": 2.35, "Cl111": -0.74}, "gap_eV": {"r²SCAN+rVV10": 5.66, "HSE06-D3(BJ)": 7.44}, "band_edges_from_the_vacuum_eV": {"r²SCAN+rVV10": {"highest_filled": -8.14, "lowest_empty": -2.48}, "HSE06-D3(BJ)": {"highest_filled": -8.77, "lowest_empty": -1.33}}, "dipole_e_Å": -0.27, "other_bonds_since_the_reactants": "La14–Cl111, La15–Cl111, La19–F56, La22–F82 and La27–F97 formed, and La3–F33, La5–F82, La7–F97, La15–F36, La19–F63, La22–F94 and La27–F83 parted"}, {"state": "the leaving gas", "is": "a molecule of SiCl₃F", "lengths_Å": {"Si109–F98": 1.57}, "bonded_neighbours_Å": {"F98": "Si109 1.57", "Si109": "F98 1.57, Cl112 2.01, Cl110 2.01, Cl113 2.01"}, "bader_charges_e": {"F98": -0.86, "Si109": 3.14}, "homo_lumo_gap_eV": {"r²SCAN+rVV10": 7.46, "HSE06-D3(BJ)": 8.19}}]}, "structures": {"about": "Positions in Å of the reacting groups and the atoms that hold them, with the vacuum along +z. The minima and saddles are r²SCAN+rVV10's. The slab is periodic in its plane, so two bonded atoms may be printed a cell apart.", "the path's start": "La14 2.22 -1.11 14.49; La15 -0.12 2.35 14.47; La27 4.13 2.36 14.46; F98 2.59 0.98 15.67; Si109 2.24 1.82 18.59; Cl110 3.01 -0.04 18.51; Cl111 3.43 3.20 17.71; Cl112 0.37 1.88 17.78; Cl113 2.04 2.35 20.53", "saddle 1": "La14 2.19 -1.14 14.53; La15 -0.11 2.35 14.47; La27 4.14 2.40 14.48; F98 2.45 1.11 15.81; Si109 2.24 1.39 18.06; Cl110 2.62 -0.62 17.92; Cl111 3.64 2.84 17.61; Cl112 0.32 1.94 17.57; Cl113 2.19 1.61 20.10", "saddle 2": "La14 2.22 -1.32 14.44; La15 -0.07 2.31 14.53; La27 4.15 2.49 14.48; F98 2.67 0.33 16.32; Si109 1.89 0.56 17.75; Cl110 1.53 -1.50 17.93; Cl111 2.32 2.88 16.83; Cl112 -0.05 1.21 17.89; Cl113 3.11 0.95 19.31", "the path's end": "La14 2.19 -1.17 14.50; La15 -0.07 2.28 14.50; La27 4.21 2.50 14.48; F98 1.42 -1.74 17.04; Si109 0.41 -1.86 18.27; Cl110 0.00 -3.81 18.56; Cl111 2.28 1.35 16.33; Cl112 -1.24 -0.74 17.94; Cl113 1.38 -1.12 19.86"}, "notes_on_the_results": {"doubts": ["By the path's start, La19–F56 formed, and La3–F33, La19–F63 and La22–F94 parted too. The equation doesn't show that, and the energies include it.", "By saddle 1, La7–F90 formed too. The equation doesn't show that, and the energies include it.", "In the adsorbed complex, from which the barrier counts, the gas is bonded to La14 and La16 and not to the reacting site. It binds there by 0.65 eV in r²SCAN+rVV10, so much of that value may be its release, and not the reaction's own barrier.", "This path leaves the surface 0.08 eV above its lowest form, so its reaction energy, and any rise to its products, overstate what the exchange has to cost."]}, "run_times": ["search for low forms with the learned potential PET-MAD and D3(BJ), 2 runs (108 atoms): 1,321 to 1,524 s each on 16 vCPUs (AMD EPYC).", "r²SCAN+rVV10 relaxation, with the learned potential PET-MAD choosing the steps, 15 runs (108 to 113 atoms): 36 to 356 s each on 16 vCPUs (AMD EPYC, Intel Xeon).", "r²SCAN+rVV10 single point, with a search for lower electronic states, 20 runs (108 to 113 atoms): 63 to 352 s each on 16 vCPUs (AMD EPYC, AMD EPYC 9755, Intel Xeon, Intel Xeon 6975P-C).", "search for a molecule's low forms with the learned potential OrbMol-v2, 2 runs (5 atoms): 13 to 18 s each on 8 vCPUs (AMD EPYC).", "search for the step's paths with the learned potential PET-MAD and D3(BJ) (113 atoms): 3,946 s on 16 vCPUs (AMD EPYC).", "r²SCAN+rVV10 relaxation of a molecule in the DFT code, with the learned potential PET-MAD choosing the steps, 3 runs (5 atoms): 16 to 81 s each on 8 vCPUs (AMD EPYC, Intel Xeon).", "r²SCAN+rVV10 single point of a molecule in the DFT code, with a search for lower electronic states, 5 runs (5 atoms): 22 to 35 s each on 8 vCPUs (AMD EPYC).", "r²SCAN+rVV10 search for saddles and their ends in the DFT code, with the learned potential PET-MAD choosing the steps, 2 runs (113 atoms): 464 to 836 s each on 16 vCPUs (AMD EPYC).", "rev-vdW-DF2 single point of a molecule in the DFT code, with a search for lower electronic states, 4 runs (5 atoms): 15 to 30 s each on 8 vCPUs (AMD EPYC).", "RPBE single point of a molecule in the DFT code, with a search for lower electronic states, 4 runs (5 atoms): 8 to 18 s each on 8 vCPUs (AMD EPYC).", "HSE06-D3(BJ) single point of a molecule in the DFT code, with a search for lower electronic states, 4 runs (5 atoms): 16 to 39 s each on 8 vCPUs (AMD EPYC).", "ωB97M-V single point of a molecule in the DFT code, with a search for lower electronic states, 4 runs (5 atoms): 55 to 107 s each on 8 vCPUs (AMD EPYC).", "rev-vdW-DF2 single point, with a search for lower electronic states, 4 runs (108 atoms): 46 to 123 s each on 16 vCPUs (AMD EPYC, Intel Xeon).", "RPBE single point, with a search for lower electronic states, 4 runs (108 atoms): 44 to 92 s each on 16 vCPUs (AMD EPYC, Intel Xeon).", "HSE06-D3(BJ) single point, with a search for lower electronic states, 2 runs (108 atoms): 15 s each on one H100.", "ωB97M-V single point, with a search for lower electronic states (108 atoms): 33 s on one H100.", "rev-vdW-DF2 single points on 5 structures in the DFT code, with a search for lower electronic states (113 atoms): 408 s on 16 vCPUs (Intel Xeon).", "RPBE single points on 5 structures in the DFT code, with a search for lower electronic states (113 atoms): 312 s on 16 vCPUs (AMD EPYC 9755).", "HSE06-D3(BJ) single points on 5 structures in the DFT code, with a search for lower electronic states (113 atoms): 74 s on one H100.", "ωB97M-V single points on 5 structures in the DFT code, with a search for lower electronic states (113 atoms): 162 s on one H100.", "r²SCAN+rVV10 force constants by finite differences in the DFT code, 6 runs (108 to 113 atoms): 250 to 1,267 s each on 16 vCPUs (AMD EPYC, Intel Xeon, Intel Xeon 6975P-C).", "r²SCAN+rVV10 force constants by finite differences in the DFT code, 2 runs (5 atoms): 74 to 138 s each on 8 vCPUs (AMD EPYC).", "search for bound states with the learned potential PET-MAD and D3(BJ) (113 atoms): 349 s on 16 vCPUs (AMD EPYC).", "ωB97M-V single point, with a search for lower electronic states, 3 runs (108 atoms): 36 to 40 s each on one H200.", "HSE06-D3(BJ) single point, with a search for lower electronic states, 2 runs (108 atoms): 15 to 19 s each on one H200.", "r²SCAN+rVV10 relaxation of a molecule in the DFT code, with the learned potential OrbMol-v2 choosing the steps, 2 runs (5 atoms): 16 to 17 s each on 16 vCPUs (AMD EPYC)."]}